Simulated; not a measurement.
{"formula": "PuSn2Sb", "space_group": "P4/mmm", "property": "orbital make-up of the electronic states", "method": {"name": "r²SCAN+rVV10, with Löwdin's projections of the states", "program": "our DFT code", "known_error": "In our tests on 61 crystals, our DFT code and VASP agreed within 0.05 eV on a centre and 1 point on a share nine times in ten, but another choice of orbitals often changes a share by 10 to 60% of itself, and typically moves a centre by 0.1 eV, or by 0.3 for an early metal's d and 0.7 for a metal's p."}, "notes": ["Our DFT code projects the states on free atoms' orbitals, made orthogonal by Löwdin's method, and our own script averages over energy, so counts and shares are approximate.", "A shell's centre is the mean energy of the middle 80% of its filled states, over all its element's atoms, and its marks are the means around their 10% and 90% points. Its count includes its share of the bonds, so a formally empty shell has one too.", "Energies are from the Fermi level, and states are counted down to −12 eV, or −17 for Pu 6d, Sn 5s, Sn 5p, Sb 5s and Sb 5p. A shell may have gaps between its marks, so its centre is a mean and needn't be a level. Weight in a distant band can pull a mark far out, and the centre too.", "In reality the 5f states of Pu are much changed by spin–orbit coupling and by correlation, which are left out, so their figures are only a rough guide.", "Densities of states are of both spins, and are converged to about 5%, except beside narrow peaks and in dips. Those at the Fermi level are averaged over about 0.1 eV, so beside a steep edge they take in its tail.", "The rest of the states lies in shells that aren't named, such as most elements' outer s, or in no orbital, as between the atoms. Most metals' empty p shells aren't projected on, so their neighbours' counts and shares take in part of that weight.", "The d shell of Pu is wide enough to take in part of the neighbours' states, so its weight in the filled states and at the Fermi level can be too high.", "These states are calculated without spin–orbit coupling, which would split Sb 5p and Sn 5p.", "The remaining notes are on the crystal's structure and ground state.", "A partly filled 5f shell has several states in r²SCAN, and a calculation can end in one that is up to 0.1 eV per atom above the lowest, with another gap and another ranking of the magnetic orders. In our tests, r²SCAN's volumes for metals with moments on plutonium ran from 6% too small to 10% too large.", "The ground state's moments on plutonium are the spins alone, without the orbital moments that spin–orbit coupling brings. The real moments on plutonium, and their order, may be quite different, and in many such metals they vanish.", "DFT can miss strong correlation in the 5f bands of plutonium, so the real states at the Fermi level may be quite different.", "r²SCAN+rVV10 can give a metal moments that are too large, or that the real one lacks, and can choose the wrong order."], "caution": "The crystal's structure or ground state is in some doubt; see the notes after the results.", "values": {"filled_shells": {"Pu 6d": {"electrons_per_atom": 2.6, "centre_eV": -4.0, "lower_mark_eV": null, "upper_mark_eV": -0.8}, "Pu 5f": {"electrons_per_atom": 5.7, "centre_eV": -0.79, "lower_mark_eV": -1.5, "upper_mark_eV": -0.2}, "Sn 5s": {"electrons_per_atom": 1.4, "centre_eV": -7.04, "lower_mark_eV": -9.9, "upper_mark_eV": -2.3}, "Sn 5p": {"electrons_per_atom": 2.3, "centre_eV": -3.12, "lower_mark_eV": -8.1, "upper_mark_eV": -0.6}, "Sb 5s": {"electrons_per_atom": 1.5, "centre_eV": -9.36, "lower_mark_eV": -11.1, "upper_mark_eV": -4.3}, "Sb 5p": {"electrons_per_atom": 3.1, "centre_eV": -3.13, "lower_mark_eV": -6.6, "upper_mark_eV": -0.9}}, "states_at_the_fermi_level_per_eV_per_atom": 0.68, "mean_states_per_eV_per_atom_in_ranges_from_the_fermi_level": {"−1.5 to 0 eV": 1.28, "−0.3 to 0 eV": 1.13, "0 to 0.3 eV": 0.57, "0 to 1.5 eV": 0.69}, "shares_at_the_fermi_level_percent": {"Pu 5f": 53, "Sn 5p": 21, "Sb 5p": 10, "Pu 6d": 9, "Sn 5s": 4, "Sb 5s": 1, "the rest": 2}, "states_at_the_fermi_level_per_eV_per_atom_of_its_element": {"Pu 6d": 0.24, "Pu 5f": 1.44, "Sn 5s": 0.051, "Sn 5p": 0.29, "Sb 5s": 0.028, "Sb 5p": 0.27}}, "structure": {"cell": {"a": 4.563, "c": 4.873}, "sites": [["Pu", "1a", 0, 0, 0], ["Sn", "2e", 0, 0.5, 0.5], ["Sb", "1c", 0.5, 0.5, 0]], "relaxed_in": "r²SCAN+rVV10", "starting_structure": "a calculated one from the Alexandria database"}, "ground_state": {"method": "r²SCAN+rVV10", "program": "our DFT code", "energy_above_hull_meV_per_atom": 11, "magnetic_order": "antiferromagnetic"}, "notes_on_the_results": {"notes": ["Part of Pu 6d lies far down, among the s bands, which pull its lower mark down to −9.2 eV, so that isn't given as a value.", "Within 1.5 eV of the Fermi level the density of states, per eV and atom and averaged over about 0.1 eV, is highest (2.04) at −0.90 eV. It stays above half of that from −1.28 to −0.12 eV. Within 1.5 eV of the Fermi level it is lowest (0.55) at +0.20 eV.", "The remaining notes are on the crystal's structure and ground state.", "In its magnetic order, a distortion strains the crystal by up to 0.9%, which is averaged out in the structure that is given.", "Spin–orbit coupling takes the ground state's density of states at the Fermi level from 0.68 to 0.88 per eV per atom. So large a change may come from a sharp peak, and is then unreliable."]}, "run_times": {"this_property": ["Our DFT code, r²SCAN+rVV10 single point with density of states (8 atoms, 224 k-points, 1,568-point k-mesh for the density of states, spin-polarised): 43 s on 16 vCPUs (AMD EPYC)."]}}